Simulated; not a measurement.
{"formula": "Au3Cd", "space_group": "Pm-3m", "property": "Mössbauer parameters", "of": {"nucleus": "197Au"}, "method": {"name": "r²SCAN", "program": "dft", "known_error": "Those of linear gold(I) were 11 to 38% too small, and those of square-planar gold(III) up to 1.9 mm/s off, most of all where the measured one is near zero."}, "notes": ["Spin–orbit coupling is left out, which can move the gradients at and beside Au. In our tests it moved some heavy elements' by next to nothing, and Bi's in Bi₂Se₃ by over half."], "structure": {"cell": {"a": 4.162}, "sites": [["Au", "3c", 0, 0.5, 0.5], ["Cd", "1a", 0, 0, 0]], "relaxed_in": "r²SCAN", "starting_structure": "a calculated one from the Materials Project"}, "values": {"sites": {"Au": {"isomer_shift_mm_per_s": null, "quadrupole_splitting_mm_per_s": -0.8, "Vzz_1e21_V_per_m2": -7.55, "asymmetry": 0, "Vzz_axis": "along ⟨100⟩"}}}, "ground_state": {"method": "r²SCAN", "program": "dft", "energy_above_hull_meV_per_atom": 0, "magnetic_order": "none"}, "notes_on_the_results": {"notes": ["The parameters are for atoms at rest. Velocities are for the γ ray of 77.3 keV. The splitting has the sign of eQVzz, for the ground level's tabulated quadrupole moment Q of +547 mb (Stone, IAEA, INDC(NDS)-0833, 2021).", "At Au the isomer shift comes out as +0.12 mm/s.", "By Löwdin's projections in the DFT code, Au's d orbitals hold 9.80 electrons, and dxy + dx²−y² − (dxz + dyz)/2 − dz² is +0.01, with z along the axis of Vzz. These counts move charge from anions to cations, so they compare only between sites with like neighbours, and to about 0.03 electron. A positive imbalance makes Vzz more positive, but uneven p orbitals, which aren't counted, often outweigh it.", "The isomer shift is against a source in Pt, from the density at the nucleus by a straight line that is fitted to the measured shifts of 12 sites. It misses those by nearly a fifth of their range, so the shift isn't given as a value."]}, "run_times": {"this_property": ["r²SCAN single point with electric field gradients (4 atoms, 13,718 k-points): 29 s on 4 vCPUs (Intel Xeon).", "r²SCAN single point with electric field gradients on a coarser k-mesh as a check (4 atoms, 5,488 k-points): 20 s on 4 vCPUs (Intel Xeon).", "r²SCAN single point (4 atoms, 2,916 k-points): 9 s on 4 vCPUs (AMD EPYC).", "Together these used 3.9 vCPU-minutes."]}}